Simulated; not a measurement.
{"formula": "Sr2HfO4", "space_group": "I4/mmm", "property": "relaxed structure and formation energy", "method": {"name": "r²SCAN", "program": "dft", "known_error": "On oxides and halides in our tests, it missed measured formation enthalpies by 0.07 eV per atom and volumes by 1% on average. Its competing phases and elements may have used one too. Put on one zero, their energies agreed within 0.13 meV per atom in nine of ten, but about one magnetic run in fifty ended in another state."}, "notes": ["The values with spin–orbit coupling rest on a further run, with no atom moved. All the others leave it out.", "The hull is built from a list of measured and predicted phases of these elements, in the same method. Most of those were relaxed by a learned potential and then loosely by DFT, which in a few left the potential's cell as it was.", "In our tests the cohesive energies of 22 transition metals missed by 0.4 eV per atom on average, and a compound carries its elements' errors in proportion.", "A label such as O1 counts that element's sites, in the structure's order.", "The formation energy is relative to fcc Sr (ferromagnetic in r²SCAN, unlike the real metal; the moments lower that metal by about 8 meV per Sr atom), hcp Hf and O₂ molecules.", "The gap in r²SCAN is typically 20 to 30% too narrow, by our tests."], "caution": "Some of these results are doubtful; see the notes after them.", "structure": {"cell": {"a": 4.09, "c": 12.745}, "sites": [["Sr", "4e", 0, 0, 0.3526], ["Hf", "2a", 0, 0, 0], ["O", "4c", 0, 0.5, 0], ["O", "4e", 0, 0, 0.1643]], "relaxed_in": "r²SCAN", "before_relaxation": {"source": "a calculated one from the Materials Project", "space_group": "I4/mmm", "cell": {"a": 4.079, "c": 12.746}, "sites": [["Sr", "4e", 0, 0, 0.3527], ["Hf", "2a", 0, 0, 0], ["O", "4c", 0, 0.5, 0], ["O", "4e", 0, 0, 0.1637]]}}, "values": {"formation_energy_eV_per_atom": -3.434, "energy_above_hull_meV_per_atom": 25, "cohesive_energy_eV_per_atom": 6.48, "band_gap_eV": 4.28, "gap_is_direct": false, "least_direct_gap_eV": 4.37, "density_g_per_cm3": 6.51, "volume_Å3_per_atom": 15.23, "magnetic_order": "none", "formation_energy_with_spin_orbit_eV_per_atom": -3.433, "band_gap_with_spin_orbit_eV": 4.27, "least_direct_gap_with_spin_orbit_eV": 4.32, "dimensions_of_bonding": 3, "is_polar": false, "nearest_neighbours_Å": {"Hf–O": 2.05, "Sr–O": 2.4}, "neighbours": {"Sr": "9 O (1 at 2.40, 4 at 2.78 and 4 at 2.90 Å)", "Hf": "6 O (4 at 2.05 and 2 at 2.09 Å) [HfO₆ octahedron]", "O1": "2 Hf at 2.05 Å (180° apart) and 4 Sr at 2.78 Å", "O2": "1 Hf at 2.09 Å and 5 Sr (1 at 2.40 and 4 at 2.90 Å)"}, "shortest_distances_of_other_pairs_Å": {"Sr–Hf": 3.45, "Sr–Sr": 3.76}, "lowest_mixture_of_other_formulas": [{"formula": "SrHfO3", "space_group": "Pnma", "share_of_atoms": 0.714, "formation_energy_eV_per_atom": -3.652, "structure_is_from": "the Materials Project"}, {"formula": "SrO", "space_group": "Fm-3m", "share_of_atoms": 0.286, "formation_energy_eV_per_atom": -2.976, "structure_is_from": "the Materials Project"}], "energy_above_that_mixture_meV_per_atom": 25}, "notes_on_the_results": {"notes": ["A learned potential took the relaxation's first steps, and DFT finished it. Its relaxation looked for no distortion of lower symmetry, except any that an order of spins or orbitals brings. A separate calculation of its harmonic phonons, in the same method, gave an imaginary mode. That may mean that the crystal would distort at 0 K. These values are for the structure as given.", "Through its 9 O, Sr shares faces with 5 Sr and 4 Hf, edges with 4 Sr, and corners with 8 Sr and 1 Hf. Through its 6 O, Hf shares faces with 8 Sr, and corners with 2 Sr and 4 Hf (Hf–O–Hf 180°).", "Another structure of this formula, one from the Materials Project in space group P4_2/ncm, lies 13 meV per atom below the crystal. That structure has a formation energy of −3.447 eV per atom and 15.2 Å³ per atom, and is listed with 28 atoms in its primitive cell. On its own mesh of k-points, that structure's gap is 4.4 eV in r²SCAN.", "No moments survive from a start with parallel spins.", "The band gap is indirect, from the zone-boundary point k = (0.5, 0.5, 0) to Γ. The least direct gap lies at Γ. Here k is in the reciprocal axes of the conventional cell."]}, "run_times": {"relaxation_and_ground_state": ["The learned potential PET-MAD, first guess at the structure, which DFT may not use (7 atoms): 14 s on 4 vCPUs (AMD EPYC).", "r²SCAN single point, 3 runs (7 atoms): from 5 s (75 k-points) to 8 s (400 k-points) on 4 vCPUs (AMD EPYC), summing to 21 s.", "r²SCAN relaxation (7 atoms, 100 k-points, 5 steps): 8 s on 4 vCPUs (AMD EPYC).", "r²SCAN single point with band energies, 2 runs (7 atoms, 100 k-points): 6 s (bands at 60 k-points) and 6 s (bands at 14 k-points) on 4 vCPUs (AMD EPYC).", "r²SCAN+SOC single point with band energies (7 atoms, 75 k-points, bands at 7 k-points): 7 s on 4 vCPUs (AMD EPYC).", "Together these used 4.1 vCPU-minutes."]}}